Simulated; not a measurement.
{"formula": "CaGd2Te4", "space_group": "P2/m", "property": "Bader charges", "method": {"name": "r²SCAN+rVV10, with Bader's analysis of the density", "program": "our DFT code", "known_error": "In our tests on over 100 crystals, our DFT code's and VASP's mean charges of an element differed by 0.01 e in the median, and by about 0.3 e at most, in perchlorates, where our DFT code's match a calculation with all the electrons."}, "notes": ["Sites are numbered by element in the order of the structure's list, and are given only where an element's atoms differ by 0.05 e or more.", "A Bader charge is not an oxidation state: in a salt it's usually smaller, and in an alloy it also counts how the atoms share the space.", "Our own script averages the atoms' charges, and gives any maximum of the density on a bond between two like atoms of a non-metal or metalloid to those atoms.", "The values leave out spin–orbit coupling.", "The remaining notes are on the crystal's structure and ground state.", "Without spin–orbit coupling, a narrow gap in r²SCAN+rVV10 of a compound of Sb, Te, Hg or Tl can be too wide as well as too narrow.", "With spin–orbit coupling a gap in r²SCAN+rVV10 is usually too narrow, so it needn't be nearer the real one than the gap without.", "r²SCAN+rVV10 can choose the wrong magnetic order, or give one to a crystal that really has none."], "caution": "The crystal's structure or ground state is in some doubt; see the notes after the results.", "values": {"mean_charges_e": {"Ca": 1.47, "Gd": 1.75, "Te": -1.24}, "charges_of_unlike_sites_e": {"Te1": -1.21, "Te2": -1.28}, "mean_basin_volumes_Å3": {"Ca": 14.7, "Gd": 18.7, "Te": 47.5}}, "structure": {"cell": {"a": 7.562, "b": 4.417, "c": 7.663, "beta": 108.24}, "sites": [["Ca", "1a", 0, 0, 0], ["Gd", "1f", 0, 0.5, 0.5], ["Gd", "1g", 0.5, 0, 0.5], ["Te", "2m", 0.2475, 0, 0.7423], ["Te", "2n", 0.2588, 0.5, 0.2505]], "relaxed_in": "r²SCAN+rVV10", "starting_structure": "a calculated one, made by putting other elements into a structure from the Materials Project or the Crystallography Open Database and relaxing it with the learned potential PET-OMat"}, "ground_state": {"method": "r²SCAN+rVV10", "program": "our DFT code", "energy_above_hull_meV_per_atom": 20, "magnetic_order": "antiferromagnetic", "kind_of_order_is_decided_in_this_method": false}, "notes_on_the_results": {"notes": ["The remaining notes are on the crystal's structure and ground state.", "Learned potentials relaxed some other structures of this formula and put them higher, and DFT didn't calculate them, so one may still be lower.", "The magnetic order is undecided, since the lowest states are too close to rank with confidence.", "The gap depends on the order: in r²SCAN+rVV10 and on the same k-points, another state, with a net moment of 14.0 μB per formula unit, has a gap that is 0.35 eV narrower."]}, "run_times": {"this_property": ["Our DFT code, r²SCAN+rVV10 single point with Bader charges (14 atoms, 96 k-points, spin-polarised): 94 s on 16 vCPUs (AMD EPYC)."]}}